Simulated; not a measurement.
{"formula": "Rb", "space_group": "Fddd", "property": "Bader charges", "method": {"name": "r²SCAN, with Bader's analysis of the density", "program": "our DFT code", "known_error": "In our tests on over 100 crystals, our DFT code's and VASP's mean charges of an element differed by 0.01 e in the median, and by about 0.3 e at most, in perchlorates, where our DFT code's match a calculation with all the electrons."}, "notes": ["A Bader charge is not an oxidation state: in a salt it's usually smaller, and in an alloy it also counts how the atoms share the space.", "Our own script averages the atoms' charges, and gives any maximum of the density on a bond between two like atoms of a non-metal or metalloid to those atoms.", "Electrons between the atoms, as in an electride, count as an atom's unless the density has a maximum there."], "caution": "The crystal's structure or ground state is in some doubt; see the notes after the results.", "structure": {"origin_choice": 2, "cell": {"a": 4.892, "b": 17.83, "c": 17.853}, "sites": [["Rb", "16f", 0.125, 0.2544, 0.125]], "relaxed_in": "r²SCAN", "starting_structure": "a calculated one from the Materials Project"}, "values": {"mean_charges_e": {"Rb": 0.0}, "mean_basin_volumes_Å3": {"Rb": 97.3}}, "ground_state": {"method": "r²SCAN", "program": "our DFT code", "energy_above_hull_meV_per_atom": 61, "magnetic_order": "none"}, "notes_on_the_results": {"notes": ["The remaining notes are on the crystal's structure and ground state.", "Another structure of this formula, a measured one (COD 9012877) in space group Im-3m, lies 60 meV per atom below the crystal."]}, "run_times": {"this_property": ["Our DFT code, r²SCAN single point with Bader charges (4 atoms, 648 k-points): 23 s on 4 vCPUs (AMD EPYC)."]}}